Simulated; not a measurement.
{"formula": "NbMnB4", "space_group": "P6/mmm", "property": "Bader charges", "method": {"name": "r²SCAN, with Bader's analysis of the density", "program": "our DFT code", "known_error": "In our tests on over 100 crystals, our DFT code's and VASP's mean charges of an element differed by 0.01 e in the median, and by about 0.3 e at most, in perchlorates, where our DFT code's match a calculation with all the electrons."}, "notes": ["A Bader charge is not an oxidation state: in a salt it's usually smaller, and in an alloy it also counts how the atoms share the space.", "Our own script averages the atoms' charges, and gives any maximum of the density on a bond between two like atoms of a non-metal or metalloid to those atoms.", "Electrons between the atoms, as in an electride, count as an atom's unless the density has a maximum there.", "The remaining notes are on the crystal's structure and ground state.", "r²SCAN can give a metal moments that are too large, or that the real one lacks, and can choose the wrong order."], "structure": {"cell": {"a": 3.038, "c": 6.442}, "sites": [["Nb", "1a", 0, 0, 0], ["Mn", "1b", 0, 0, 0.5], ["B", "4h", "1/3", "2/3", 0.2634]], "relaxed_in": "r²SCAN", "starting_structure": "a calculated one from the Open Quantum Materials Database"}, "values": {"mean_charges_e": {"Nb": 1.41, "Mn": 1.0, "B": -0.6}, "mean_basin_volumes_Å3": {"Nb": 11.3, "Mn": 8.6, "B": 7.9}}, "ground_state": {"method": "r²SCAN", "program": "our DFT code", "energy_above_hull_meV_per_atom": 32, "magnetic_order": "ferromagnetic"}, "run_times": {"this_property": ["Our DFT code, r²SCAN single point with Bader charges (6 atoms, 2,048 k-points, spin-polarised): 27 s on 4 vCPUs (AMD EPYC)."]}}